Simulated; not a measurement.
{"formula": "NbC", "space_group": "Fm-3m", "property": "a structure, formation energy and energy above competing phases from up to four learned potentials", "method": {"name": "a look by learned potentials, starting from the crystal as relaxed in r²SCAN", "program": "UPET 0.3.1; MACE 0.3.16; ASE 3.30", "run_in": "the learned potential PET-MAD", "as_run": ["Learned potentials relaxed the crystal again, with its symmetry kept, so the structure and all values here come from their relaxations and not from DFT's. They give no moments and no gap. This is PET-MAD's structure."], "in_general": "Up to four learned potentials, and not DFT, relax the crystal, its elements and its likeliest competing phases: PET-MAD 1.6 and PET-OMATPES, which learned r²SCAN, and PET-OMat and MACE-MPA-0, which learned PBE. The first that suits it gives the values. None has dispersion or tells magnetic orders apart. For nine in ten dense, nonmagnetic crystals, volume was within 1% of r²SCAN's, and energy above competing phases within 25 meV per atom. ASE relaxes each structure, and our own scripts compare their energies. A gas is taken as a solid, with a fixed correction to r²SCAN's gas in the potentials that learned that functional."}, "notes": ["potential | learned from | space group | volume (Å³ per atom) | formation energy (eV per atom) | height above the lowest mixture (meV per atom)", "Fixed settings of the potentials' relaxations of a crystal and its competing phases, unless a run says otherwise: BFGS moves the atoms and the cell together, in steps of up to 0.15 Å, until the forces are under 0.003 eV/Å or ten energies in a row lie within 0.04 meV per atom. It stops after 300 steps, or fewer in a cell of over 20 atoms, and has then settled only if its energy moved by under 2 meV per atom in the last fifth of those steps."], "values": {"volume_in_a_learned_potential_at_its_own_relaxed_structure_in_Å³_per_atom": 11.39, "formation_energy_in_a_learned_potential_at_its_own_relaxed_structures_in_eV_per_atom": -0.635, "energy_above_competing_phases_in_a_learned_potential_at_its_own_relaxed_structures_in_meV_per_atom": 3}, "structure": {"cell": {"a": 4.482}, "sites": [["Nb", "4a", 0, 0, 0], ["C", "4b", 0.5, 0.5, 0.5]], "relaxed_in": "r²SCAN", "starting_structure": "a measured one from the Crystallography Open Database"}, "notes_on_the_results": {"notes": ["Learned potentials relaxed the crystal again, with its symmetry kept, so the structure and all values here come from their relaxations and not from DFT's. They give no moments and no gap. This is PET-MAD's structure.", "Relaxed NbC: space group Fm-3m, 2 atoms in the primitive cell, 11.39 Å³ per atom, 7.65 g/cm³", "{\"group\": \"Fm-3m\", \"cell\": {\"a\": 4.5}, \"sites\": [[\"Nb\", \"4a\", 0, 0, 0], [\"C\", \"4b\", 0.5, 0.5, 0.5]]}", "Neighbours: Nb has 6 C at 2.25 Å and 12 Nb at 3.18 Å [NbC₆ octahedron]. C has 6 Nb at 2.25 Å.", "PET-MAD | r²SCAN | Fm-3m | 11.39 | −0.635 | 3", "PET-OMATPES | r²SCAN | Fm-3m | 11.43 | −0.545 | 2", "PET-OMat | PBE | Fm-3m | 11.43 | −0.467 | 28", "MACE-MPA-0 | PBE | Fm-3m | 11.41 | −0.478 | 22", "Each potential's energies are on its own scale. It relaxed the elements too, and the listed phases that were likeliest to compete: 2 compounds of other formulas. In PET-MAD the energy above these competing phases is 3 meV per atom, which is the height above the mixture.", "In each potential, the lowest mixture is 92% Nb₆C₅ (structure by analogy, space group P3_112) and 8% elemental C (space group P6_3/mmc), by atoms.", "Relaxing the crystal took 2 steps in PET-MAD, 2 steps in PET-OMATPES (from PET-MAD's result), 3 steps in PET-OMat and 2 steps in MACE-MPA-0."]}, "run_times": {"this_calculation": ["The learned potentials MACE-MPA-0, PET-MAD, PET-OMat and PET-OMATPES, relaxation in each, 7 runs: from 18 s (2 atoms) to 38 s (33 atoms) on 4 vCPUs (AMD EPYC), summing to 3.0 min."]}}